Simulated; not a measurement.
{"formula": "BaPt(PO4)2", "space_group": "C2/m", "property": "Seebeck coefficient against doping and temperature", "of": {"carriers": "electrons"}, "method": {"name": "Boltzmann equation at a constant relaxation time, on HSE06's bands with spin–orbit coupling, as our own script fitted them to its levels and r²SCAN's", "program": "The DFT code and BoltzTraP2 26.3.1", "known_error": "In our only tests with gaps over 1 eV in r²SCAN, on three oxides and TiCoSb, whose gaps reach 2.2 eV, it fell short of all 14 measured coefficients, typically by a third."}, "notes": ["BoltzTraP2 interpolated the bands from 257 k-points that symmetry leaves distinct, and misses further points near the edges by about 1 meV.", "Each mass is that of one parabolic band with as many electrons and the same conductivity or Seebeck coefficient.", "While one sign of carrier conducts, the coefficient depends on how the relaxation time changes with energy, and not on its length. The second set of values has scattering in proportion to the density of states, which in doped crystals missed measurements by more, nearly always falling short, and sometimes had the wrong sign.", "The highest power factor is sought among the dopings of 10¹⁷ to 10²¹ per cm³ that give the coefficient the carriers' own sign, and leave the Fermi level within 0.5 eV of the gap.", "Doping only moves the Fermi level in the static crystal's bands, which is crude at 10²¹ per cm³. Phonon drag and polarons are left out, and whether the crystal can be so doped or so heated isn't calculated.", "The remaining notes are on the crystal's structure and ground state.", "In our tests on compounds of Rh, Ir, Pd, Pt or Au with oxygen or a halogen, the gap in r²SCAN was typically 30 to 50% narrower than HSE06's, which may itself be too wide."], "caution": "Some of these results are doubtful; see the notes after them.", "structure": {"cell": {"a": 8, "b": 5.206, "c": 7.832, "beta": 95.35}, "sites": [["Ba", "2a", 0, 0, 0], ["Pt", "2c", 0, 0, 0.5], ["P", "4i", 0.3742, 0, 0.6984], ["O", "4i", 0.2476, 0, 0.5405], ["O", "4i", 0.3147, 0, 0.8761], ["O", "8j", 0.0109, 0.2572, 0.311]], "relaxed_in": "r²SCAN", "starting_structure": "a calculated one, made by putting other elements into a structure from the Materials Project or the Crystallography Open Database and relaxing it with the learned potential PET-OMat"}, "values": {"net_doping_per_cm3": [1e+18, 1e+19, 1e+20, 1e+21], "seebeck_coefficient_microvolt_per_K": {"300 K": [-692, -494, -298, -116], "600 K": [-755, -557, -358, -160], "900 K": [-780, -582, -383, -182]}, "seebeck_coefficient_with_scattering_by_density_of_states_microvolt_per_K": {"300 K": [-647, -450, -260, -128], "600 K": [-756, -557, -361, -174], "900 K": [-783, -584, -386, -185]}, "seebeck_coefficient_by_axis_microvolt_per_K": {"best conducting": {"300 K": [-706, -507, -311, -126], "600 K": [-764, -565, -367, -166], "900 K": [-785, -587, -388, -185]}, "second": {"300 K": [-634, -436, -238, -36], "600 K": [-682, -484, -285, -80], "900 K": [-716, -518, -319, -122]}, "third": {"300 K": [-636, -437, -239, -40], "600 K": [-700, -502, -304, -119], "900 K": [-771, -573, -376, -198]}}, "conductivity_over_relaxation_time_1e18_per_ohm_m_s": {"300 K": [0.015, 0.15, 1.5, 14], "600 K": [0.014, 0.14, 1.3, 13], "900 K": [0.012, 0.12, 1.2, 12]}, "conductivity_over_relaxation_time_by_axis_1e18_per_ohm_m_s": {"best conducting": {"300 K": [0.037, 0.38, 3.7, 37], "600 K": [0.036, 0.36, 3.6, 36], "900 K": [0.034, 0.34, 3.4, 33]}, "second": {"300 K": [0.0075, 0.074, 0.7, 3.8], "600 K": [0.0038, 0.038, 0.37, 2.4], "900 K": [0.0025, 0.025, 0.24, 1.8]}, "third": {"300 K": [0.0011, 0.011, 0.1, 0.57], "600 K": [0.0006, 0.006, 0.058, 0.41], "900 K": [0.00047, 0.0047, 0.046, 0.39]}}, "fermi_level_above_the_conduction_band_bottom_eV": {"300 K": [-0.15, -0.08, -0.02, 0.06], "600 K": [-0.34, -0.22, -0.1, 0.04], "900 K": [-0.55, -0.37, -0.19, 0.01]}, "conductivity_mass_in_electron_masses": {"300 K": [1.8, 1.8, 1.9, 2.1], "600 K": [2.1, 2.1, 2.1, 2.2], "900 K": [2.3, 2.3, 2.3, 2.4]}, "seebeck_mass_in_electron_masses": {"300 K": [4.7, 4.7, 4.7, 4.3], "600 K": [3.8, 3.8, 3.8, 3.4], "900 K": [3.1, 3.1, 3.0, 2.7]}, "highest_power_factor_over_relaxation_time_1e10_W_per_m_K2_s": {"300 K": 21, "600 K": 33, "900 K": 39}, "doping_at_that_power_factor_per_cm3": {"300 K": 5e+20, "600 K": 8e+20, "900 K": 9e+20}, "seebeck_coefficient_at_that_power_factor_microvolt_per_K": {"300 K": -163, "600 K": -180, "900 K": -189}, "gap_of_these_bands_eV": 3.53}, "ground_state": {"method": "r²SCAN", "program": "dft", "energy_above_hull_meV_per_atom": 0, "magnetic_order": "none"}, "notes_on_the_results": {"notes": ["The bands are r²SCAN's, corrected by a fit to HSE06's own levels at 50 k-points. Near the edges the fit misses a point that is left out of it by about 1 meV, on average.", "The bands have a gap of 3.53 eV, against a gap of 2.15 eV in r²SCAN with spin–orbit coupling.", "Within 0.3 eV of their bottom, the conduction bands have minima at the zone-boundary point k = (0.5, 0.5, 0) (2 valleys) and at Γ (one valley, 0.25 eV higher). Here k is in the reciprocal axes of the conventional cell. Valleys with a barrier of under 15 meV between them count as one.", "The values without an axis are for grains of all orientations side by side. In so low a symmetry the axes are the conductivity's principal ones, which are found anew at each doping and temperature. It can conduct under 5% as well along the third as it does at best, so the coefficient there is of little use."]}, "run_times": {"this_property": ["r²SCAN+SOC single point with band energies, 5 runs (12 atoms, 64 k-points): from 9 s (bands at 12 k-points) to 48 s (bands at 102 k-points) on 16 vCPUs (Intel Xeon), summing to 2.5 min.", "Gaussian-process model of a hybrid's correction to the bands, 3 runs: 1 s each on 4 vCPUs (AMD EPYC), summing to 3 s.", "HSE06+SOC single point with band energies, 2 runs (12 atoms, 30 k-points, light settings): 1.9 min (bands at 21 k-points) and 2.5 min (bands at 17 k-points) on 16 vCPUs (Intel Xeon).", "BoltzTraP2, band interpolation and Boltzmann transport (12 atoms, 5 bands, 257 irreducible k-points): 4 s on 4 vCPUs (AMD EPYC).", "BoltzTraP2, band interpolation and search for valleys (12 atoms, 5 bands, 257 irreducible k-points): 3 s on 4 vCPUs (AMD EPYC).", "Together these used 1.9 vCPU-hours."]}}